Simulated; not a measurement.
{"material": "amorphous SiO₂/largely crystalline HfO₂ with an oxide layer of 75% Ge and 25% Sc", "family": "dipole layers between amorphous silica and largely crystalline hafnia", "design": {"dopant": "Ge", "codopant": "Sc", "share": 25}, "added_cations_1e14_per_cm2": {"Ge": 5.44, "Sc": 1.81}, "method": "Learned potentials made this structure. NEP89 quenched the two films, and PET-MAD relaxed them, and then, with every mass set to 25 u, melted the middle of the stack at 5000 K, held it at 3200 K for 4.5 ps, cooled it to 1400 K in 9 ps and then to 100 K, and relaxed it. r²SCAN at 500 eV (PAW, Γ point, dipole correction) then relaxed it for up to 12 steps, towards 0.12 eV/Å. Atoms tagged 0 stayed where the potentials put them, and those tagged 2 moved as one body. The undoped stacks' and crystalline oxides' values were calculated beforehand in the DFT code, with the same PAW files. A threshold shift is the vacuum step of a blank, which is the same stack with a layer of HfO₂, less this stack's.", "check_against_measurements": "This method missed its check: for six elements, differences between mean shifts were 0.32 V off, where 0.25 was allowed and predicting no change gives 0.44. That supports a large change's direction, and not its size. The other quantities are unchecked. No measured shift was compared for Ge. Measured with Sc alone, in other stacks: −0.05 V for a whole film of its oxide, with fixed charge taken out (Adachi et al., ECS Transactions 11(4), 157, 2007).", "limits": "There is no silicon channel, gate metal or fixed charge, and the layer was put at the interface by hand. The potentials have no explicit long-range electrostatics. PET-MAD's energies favour large dipoles more than r²SCAN's do, so it probably exaggerates differences between layers. The slab's free faces can set its gap. The melt's height is fixed by an assumed volume for each oxide, which the added thickness mostly repeats.", "note": "This is one small glass. Its step scatters from glass to glass by 0.6 to 1.2 V, depending on the layer, so only the mean of many is a prediction. A state's shares are as the DFT code divides it among the atoms, and another division would give other shares.", "zero_of_the_shifts": "The blank only adds HfO₂ to HfO₂, which should shift nothing, yet its vacuum step lies 0.26 ± 0.05 V from that of the stack with no layer, for an unknown cause. So the zero of these shifts is unsure by about that much, and those from the blank were mostly more negative than the measured ones. This layer's mean shift is negative from the blank and positive from the stack with no layer, so the calculation doesn't show which way it moves a threshold.", "threshold_shift_of_all_cells_V": {"mean": -0.176, "standard_error": 0.079, "cells": 125, "mean_from_the_stack_with_no_layer": 0.093}, "r2SCAN": {"vacuum_step_hafnia_less_silica_eV": -1.135, "slab_gap_eV": 4.107, "highest_filled_state_shares": {"O": 0.96, "Si": 0.0, "Hf": 0.04, "Ge": 0.0, "Sc": 0.0}, "lowest_empty_state_shares": {"O": 0.54, "Si": 0.01, "Hf": 0.27, "Ge": 0.18, "Sc": 0.01}, "threshold_shift_V": 0.032, "largest_force_left_eV_per_angstrom": 0.148, "dopants": {"Ge": {"effective_coordination_number": 4.15, "oxygen_bond_angstrom": 1.773, "share_of_its_oxygens_on_Si": 0.05, "share_of_its_oxygens_on_Hf": 0.82}, "Sc": {"effective_coordination_number": 4.1, "oxygen_bond_angstrom": 2.04, "share_of_its_oxygens_on_Si": 0.5, "share_of_its_oxygens_on_Hf": 0.62}}, "Si_O_Si_bridges": 44, "oxygens_on_one_Si": 8, "O_O_bonds": 0}, "structure_from_the_learned_potentials": {"cell_angstrom": [10.5, 10.5, 29.0], "elements": "O Si O Si O O Si Si O Si O Si O O O O Si O O O O Si Si O O O Si O O O O O Si O O O O Si O O O O Si O O Si Si Si O O O Si O O Si O O O O O O Si Si O O O O O Si Si Si Si O O O O O Hf O Hf O Hf O O O O Hf O O O Hf O O O Hf Hf O O O O O Hf O O O Hf O O O O O Hf Hf Hf Hf Hf Hf O O Hf O O O O Hf Hf O Hf O O Hf O Hf O O O O Hf Hf Hf O O O O O O O Ge O Ge O O O O O O O O Ge O O Ge Sc Sc Ge Ge O", "tags": "11000111100000111010100001100110101010001001010000001100100111111111110012121112111122121221121111122122122212211212212221221212222211112212121111111111111111111111111", "positions_angstrom": [[2.551, 3.352, 12.707], [6.891, 2.317, 11.208], [5.775, 4.204, 5.588], [0.482, 7.724, 6.232], [7.397, 4.171, 7.598], [2.719, 3.857, 10.091], [5.553, 10.369, 10.976], [2.094, 9.558, 14.717], [6.841, 3.48, 12.299], [7.151, 4.893, 6.152], [1.87, 5.605, 8.467], [2.647, 4.184, 8.478], [4.549, 8.046, 6.49], [10.038, 4.964, 7.463], [7.127, 2.739, 9.687], [6.685, 5.404, 10.701], [6.293, 6.73, 9.896], [0.224, 9.252, 5.687], [7.625, 7.657, 9.733], [6.677, 8.81, 7.602], [5.529, 1.478, 11.24], [1.114, 0.074, 6.14], [10.056, 5.0, 5.832], [2.691, 8.866, 8.393], [0.391, 0.531, 7.508], [1.065, 5.247, 11.845], [2.522, 4.53, 11.572], [0.072, 7.45, 7.807], [1.223, 1.496, 5.359], [10.038, 5.846, 9.9], [0.383, 1.144, 12.177], [8.544, 4.627, 5.328], [2.747, 9.112, 10.016], [0.797, 4.043, 5.352], [1.679, 9.404, 13.144], [3.434, 2.932, 5.643], [6.715, 10.138, 9.85], [5.918, 7.465, 7.121], [4.088, 4.281, 7.742], [10.306, 6.548, 5.35], [3.566, 10.34, 14.694], [8.363, 1.619, 7.693], [0.286, 5.98, 8.488], [9.955, 3.401, 11.035], [2.669, 10.062, 6.193], [7.169, 5.068, 12.222], [9.507, 0.617, 8.316], [7.537, 9.067, 8.948], [5.611, 6.534, 8.413], [2.092, 7.518, 6.18], [8.942, 9.605, 8.42], [4.738, 3.371, 6.546], [6.162, 9.847, 12.396], [9.912, 1.185, 9.747], [7.131, 2.637, 8.083], [1.788, 3.089, 7.605], [8.792, 5.353, 12.204], [5.706, 2.26, 7.316], [6.842, 6.506, 6.184], [3.457, 3.276, 17.996], [4.079, 9.977, 10.44], [9.802, 1.825, 11.188], [4.0, 7.194, 11.835], [5.301, 7.507, 10.899], [3.696, 5.594, 11.906], [2.792, 7.748, 10.892], [1.058, 0.032, 15.401], [1.392, 9.828, 10.559], [0.674, 9.997, 12.025], [10.067, 4.997, 11.27], [1.808, 2.898, 5.968], [3.081, 8.616, 6.828], [0.508, 3.113, 18.187], [2.086, 8.98, 23.668], [7.62, 9.581, 18.441], [5.586, 8.978, 23.664], [1.74, 5.604, 17.749], [0.613, 6.681, 19.538], [2.314, 8.167, 15.54], [3.837, 2.581, 23.23], [4.064, 0.58, 17.633], [3.749, 1.472, 19.542], [8.694, 0.979, 14.712], [2.432, 7.645, 19.494], [3.839, 4.05, 21.84], [7.338, 4.049, 21.849], [6.261, 5.206, 15.422], [2.095, 6.537, 23.613], [8.817, 2.571, 19.533], [0.336, 4.053, 21.852], [7.335, 2.576, 23.235], [5.063, 8.128, 19.084], [6.722, 1.187, 17.5], [9.085, 6.536, 23.62], [5.276, 4.202, 18.303], [0.341, 1.396, 19.56], [7.918, 4.061, 14.911], [4.619, 5.693, 16.645], [4.955, 5.528, 19.734], [2.09, 3.729, 23.66], [7.34, 1.324, 21.649], [7.316, 2.084, 15.791], [3.844, 6.578, 21.654], [0.328, 1.327, 21.654], [9.549, 5.355, 19.733], [5.589, 5.167, 22.137], [0.334, 9.299, 21.855], [7.339, 6.577, 21.658], [4.264, 7.891, 13.267], [3.835, 9.298, 21.848], [9.084, 3.728, 23.668], [9.023, 4.11, 18.226], [4.177, 1.515, 15.851], [3.837, 7.829, 23.241], [2.783, 6.401, 16.266], [0.336, 7.832, 23.248], [9.086, 5.168, 22.144], [2.059, 0.214, 19.947], [5.587, 1.284, 23.6], [7.336, 7.829, 23.244], [3.835, 1.323, 21.649], [9.167, 0.152, 20.081], [7.338, 9.296, 21.85], [5.588, 6.534, 23.614], [5.362, 9.264, 14.3], [0.334, 2.58, 23.238], [7.469, 8.701, 14.247], [5.587, 10.412, 22.131], [0.338, 6.579, 21.663], [9.084, 8.98, 23.672], [2.084, 10.416, 22.137], [5.584, 3.726, 23.661], [5.645, 9.618, 17.972], [2.468, 2.45, 15.363], [5.386, 8.797, 16.212], [5.512, 0.166, 19.932], [2.084, 1.288, 23.605], [9.084, 10.416, 22.138], [7.404, 1.156, 19.501], [2.089, 5.169, 22.138], [7.089, 4.415, 17.567], [9.082, 1.285, 23.611], [9.811, 5.262, 16.78], [5.59, 2.68, 19.51], [2.354, 5.294, 14.757], [9.687, 9.402, 12.214], [2.1, 2.628, 19.969], [1.961, 3.974, 18.745], [0.123, 3.595, 14.536], [9.497, 4.888, 15.139], [9.501, 6.535, 14.463], [9.319, 8.807, 16.301], [7.278, 6.691, 16.132], [5.445, 3.197, 15.849], [2.014, 5.164, 20.083], [8.97, 2.578, 16.768], [5.864, 0.784, 14.873], [10.142, 8.188, 18.85], [1.901, 3.69, 14.296], [8.246, 1.458, 11.718], [6.383, 5.733, 13.469], [8.443, 7.683, 15.324], [8.205, 10.243, 13.149], [10.368, 1.452, 15.875], [9.317, 9.406, 17.972], [3.995, 7.047, 19.87], [10.252, 0.41, 17.782]]}, "structure_after_r2SCAN": {"cell_angstrom": [10.5, 10.5, 29.0], "elements": "O Si O Si O O Si Si O Si O Si O O O O Si O O O O Si Si O O O Si O O O O O Si O O O O Si O O O O Si O O Si Si Si O O O Si O O Si O O O O O O Si Si O O O O O Si Si Si Si O O O O O Hf O Hf O Hf O O O O Hf O O O Hf O O O Hf Hf O O O O O Hf O O O Hf O O O O O Hf Hf Hf Hf Hf Hf O O Hf O O O O Hf Hf O Hf O O Hf O Hf O O O O Hf Hf Hf O O O O O O O Ge O Ge O O O O O O O O Ge O O Ge Sc Sc Ge Ge O", "tags": "11000111100000111010100001100110101010001001010000001100100111111111110012121112111122121221121111122122122212211212212221221212222211112212121111111111111111111111111", "positions_angstrom": [[2.613, 3.306, 12.695], [6.888, 2.254, 11.195], [5.775, 4.204, 5.588], [0.482, 7.724, 6.232], [7.397, 4.171, 7.598], [2.712, 3.804, 10.069], [5.547, 10.314, 10.968], [2.097, 9.339, 14.581], [6.824, 3.439, 12.258], [7.151, 4.893, 6.152], [1.87, 5.605, 8.467], [2.647, 4.184, 8.478], [4.549, 8.046, 6.49], [10.038, 4.964, 7.463], [7.097, 2.708, 9.681], [6.725, 5.363, 10.639], [6.316, 6.707, 9.88], [0.224, 9.252, 5.687], [7.634, 7.652, 9.721], [6.677, 8.81, 7.602], [5.531, 1.414, 11.278], [1.114, 0.074, 6.14], [10.056, 5.0, 5.832], [2.691, 8.866, 8.393], [0.391, 0.531, 7.508], [1.1, 5.2, 11.836], [2.545, 4.465, 11.555], [0.072, 7.45, 7.807], [1.223, 1.496, 5.359], [10.053, 5.793, 9.899], [0.365, 1.016, 12.182], [8.544, 4.627, 5.328], [2.747, 9.071, 10.002], [0.797, 4.043, 5.352], [1.711, 9.204, 12.996], [3.434, 2.932, 5.643], [6.706, 10.138, 9.83], [5.918, 7.465, 7.121], [4.088, 4.281, 7.742], [10.306, 6.548, 5.35], [3.55, 10.17, 14.616], [8.363, 1.619, 7.693], [0.286, 5.98, 8.488], [10.013, 3.33, 11.064], [2.669, 10.062, 6.193], [7.189, 5.017, 12.159], [9.507, 0.617, 8.316], [7.537, 9.067, 8.948], [5.611, 6.534, 8.413], [2.092, 7.518, 6.18], [8.942, 9.605, 8.42], [4.738, 3.371, 6.546], [6.17, 9.72, 12.343], [9.925, 1.164, 9.744], [7.131, 2.637, 8.083], [1.788, 3.089, 7.605], [8.807, 5.271, 12.163], [5.706, 2.26, 7.316], [6.842, 6.506, 6.184], [3.585, 2.901, 17.695], [4.075, 9.928, 10.443], [9.815, 1.758, 11.202], [3.993, 7.12, 11.768], [5.316, 7.461, 10.88], [3.735, 5.52, 11.832], [2.798, 7.673, 10.814], [0.99, -0.203, 15.164], [1.386, 9.787, 10.494], [0.668, 9.875, 11.96], [10.106, 4.933, 11.262], [1.808, 2.898, 5.968], [3.081, 8.616, 6.828], [0.634, 2.797, 17.89], [2.255, 8.679, 23.366], [7.741, 9.36, 18.134], [5.755, 8.677, 23.362], [1.688, 5.188, 17.456], [0.732, 6.309, 19.202], [2.304, 7.976, 15.433], [4.006, 2.28, 22.928], [4.204, 0.271, 17.422], [3.887, 1.186, 19.285], [8.738, 0.858, 14.508], [2.881, 7.11, 18.567], [4.008, 3.749, 21.538], [7.507, 3.748, 21.547], [6.304, 5.074, 15.307], [2.264, 6.236, 23.311], [8.998, 2.269, 19.325], [0.505, 3.752, 21.55], [7.505, 2.275, 22.933], [5.433, 7.833, 19.066], [6.835, 1.022, 17.294], [9.255, 6.235, 23.318], [5.416, 3.844, 18.036], [0.496, 1.141, 19.279], [7.963, 3.949, 14.75], [4.746, 5.493, 16.672], [5.226, 5.158, 19.519], [2.259, 3.428, 23.358], [7.509, 1.023, 21.347], [7.383, 1.924, 15.591], [4.014, 6.278, 21.352], [0.498, 1.026, 21.352], [9.715, 5.073, 19.484], [5.758, 4.867, 21.835], [0.503, 8.998, 21.553], [7.508, 6.276, 21.356], [4.23, 7.802, 13.201], [4.004, 8.998, 21.546], [9.253, 3.427, 23.366], [9.128, 3.806, 17.986], [4.173, 1.364, 15.74], [4.007, 7.529, 22.939], [2.95, 6.378, 16.409], [0.505, 7.531, 22.946], [9.255, 4.868, 21.842], [2.224, -0.08, 19.665], [5.757, 0.984, 23.298], [7.506, 7.528, 22.942], [4.004, 1.023, 21.347], [9.338, -0.207, 19.736], [7.508, 8.995, 21.548], [5.757, 6.234, 23.312], [5.36, 9.109, 14.237], [0.504, 2.28, 22.936], [7.48, 8.598, 14.234], [5.756, 10.111, 21.829], [0.507, 6.278, 21.361], [9.253, 8.679, 23.37], [2.254, 10.115, 21.835], [5.753, 3.426, 23.359], [5.76, 9.29, 17.798], [2.369, 2.23, 15.244], [5.267, 8.426, 16.091], [5.66, -0.115, 19.662], [2.254, 0.988, 23.303], [9.254, 10.115, 21.836], [7.537, 0.888, 19.22], [2.258, 4.868, 21.836], [7.217, 4.117, 17.352], [9.252, 0.985, 23.309], [9.797, 5.123, 16.646], [5.706, 2.384, 19.316], [2.64, 5.156, 14.861], [9.687, 9.26, 12.084], [2.237, 2.371, 19.701], [2.091, 3.673, 18.44], [0.212, 3.591, 14.388], [9.532, 4.805, 14.981], [9.534, 6.445, 14.326], [9.472, 8.576, 16.198], [7.344, 6.521, 16.042], [5.483, 3.041, 15.705], [2.242, 4.92, 19.779], [9.067, 2.367, 16.539], [5.855, 0.607, 14.795], [10.416, 7.949, 18.644], [2.004, 3.662, 14.303], [8.244, 1.397, 11.686], [6.408, 5.706, 13.391], [8.492, 7.549, 15.244], [8.218, 10.091, 13.05], [10.555, 1.356, 15.666], [9.503, 9.206, 17.862], [4.281, 6.656, 19.524], [10.427, 0.201, 17.537]]}, "run_times": ["melt and quench of 2 cells with the learned potential PET-MAD, 64 runs (167 atoms): 2,068 to 11,118 s each on 4 vCPUs (AMD EPYC, Intel Xeon).", "r²SCAN relaxation, 128 runs (167 atoms): 99 to 1,210 s each on 16 vCPUs (AMD EPYC, Intel Xeon).", "HSE06 single point, 4 runs (167 atoms): 429 to 736 s each on 16 vCPUs (AMD EPYC)."]}